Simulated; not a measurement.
{"formula": "YV2Ga4", "space_group": "I4/mmm", "property": "plasma frequency and Fermi velocity", "method": {"name": "r²SCAN", "program": "The DFT code and BoltzTraP2 26.3.1", "known_error": "In our tests on 28 metals, its plasma frequencies missed the measured ones by 13% in the median and were mostly too high, most of all in the magnets Fe and FeSn, at 1.7 and 2.6 times the measured."}, "notes": ["BoltzTraP2 interpolated the bands from 100 irreducible k-points. The sums over the Fermi surface are at 300 K, without spin–orbit coupling. The plasma frequency is Drude's, unscreened. All electrons are taken to have one mean free path λ, which isn't calculated. Correlations that make electrons heavier are left out.", "These are the figures of the magnetic order that is given, and can change much with that order.", "The remaining notes are on the crystal's structure and ground state.", "r²SCAN can give a metal moments that are too large, or that the real one lacks, and can choose the wrong order."], "values": {"plasma_frequency_eV": 2.5, "rms_fermi_velocity_1e5_m_per_s": 2.72, "resistivity_times_mean_free_path_1e-16_ohm_m2": 23.9, "lowest_plasma_frequency_eV": 2.01, "highest_plasma_frequency_eV": 2.72, "resistivity_times_mean_free_path_along_best_axis_1e-16_ohm_m2": 19.6, "resistivity_times_mean_free_path_along_worst_axis_1e-16_ohm_m2": 42.3}, "structure": {"cell": {"a": 6.612, "c": 5.31}, "sites": [["Y", "2a", 0, 0, 0], ["V", "4d", 0, 0.5, 0.25], ["Ga", "8h", 0.3043, 0.3043, 0]], "relaxed_in": "r²SCAN", "starting_structure": "a calculated one, made by putting other elements into a structure from the Materials Project or the Crystallography Open Database and relaxing it with the learned potential PET-OMat"}, "ground_state": {"method": "r²SCAN", "program": "dft", "energy_above_hull_meV_per_atom": 0, "magnetic_order": "antiferromagnetic"}, "notes_on_the_results": {"notes": ["The plasma frequency is 2.72 eV in the ab plane and 2.01 along c, with a root mean square of 2.50. On their own k-mesh, these sums have 0.54 states per eV and atom at the Fermi level.", "The resistivity times λ is 19.6 × 10⁻¹⁶ Ω m² in the ab plane and 42.3 along c, with a harmonic mean of 23.9."]}, "run_times": {"this_property": ["r²SCAN single point with band energies, 3 runs (14 atoms, 384 k-points, spin-polarised): from 19 s (bands at 42 k-points) to 39 s (bands at 320 k-points) on 16 vCPUs (AMD EPYC), summing to 84 s.", "BoltzTraP2, band interpolation and Boltzmann transport, 2 runs (14 atoms, 14 bands): 4 s (42 irreducible k-points) and 5 s (100 irreducible k-points) on 4 vCPUs (Intel Xeon).", "Together these used 23 vCPU-minutes."]}}